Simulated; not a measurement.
{"formula": "Si", "space_group": "I-43m", "property": "band gap", "method": {"name": "HSE06, without phonons or spin–orbit coupling, but for the values that name the coupling", "program": "dft", "known_error": "In our tests on 150 semiconductors to which it gave 1 to 4 eV, HSE06 missed the measured gap by 0.3 eV on average, and was up to about 1 eV too narrow in ionic ones."}, "notes": ["HSE06's band edges were sought on its k-mesh, at points where the ground state's bands lie at or near their edges, and where its own levels pointed to a narrower gap. So a place that symmetry doesn't fix is usually taken from those bands, and is only rough.", "Coordinates of k are in the reciprocal axes of the conventional cell."], "caution": "The crystal's structure or ground state is in some doubt; see the notes after the results.", "structure": {"cell": {"a": 10.061}, "sites": [["Si", "2a", 0, 0, 0], ["Si", "8c", 0.1357, 0.1357, 0.1357], ["Si", "12d", 0.25, 0.5, 0], ["Si", "24g", 0.0847, 0.0847, 0.3567]], "relaxed_in": "r²SCAN", "starting_structure": "a calculated one from the Alexandria database"}, "values": {"band_gap_eV": 1.92, "gap_type": "indirect", "valence_top_at": "N", "conduction_bottom_at": "near k = (0.76, 0.01, 0.01)", "least_direct_gap_eV": 2.03, "least_direct_gap_at": "near k = (0.84, 0.15, 0.08)", "band_gap_with_spin_orbit_eV": 1.91}, "measured": ["Measured on Si (Fd-3m): band gap 1.11 eV (300 K).", "Measured on Si (diamond structure, Fd-3m): band gap 1.12 eV.", "Measured on Si (Fd-3m): band gap 1.17 eV (indirect).", "Measured on Si (diamond structure, Fd-3m): smallest direct gap 3.35 eV (at Gamma point).", "Measured on Si (Fd-3m): smallest direct gap 3.3 eV (approximate direct optical transition threshold).", "Measured on Si (phase not stated): smallest direct gap 3.4 eV (4 K)."], "ground_state": {"method": "r²SCAN", "program": "dft", "energy_above_hull_meV_per_atom": 108, "band_gap_eV": 1.5, "magnetic_order": "none"}, "notes_on_the_results": {"notes": ["The gap with spin–orbit coupling is HSE06's, less the 0.01 eV that the coupling takes from the gap in r²SCAN on this structure.", "The remaining notes are on the crystal's structure and ground state.", "Another structure of this formula, a measured one (COD 4104917) in space group Fd-3m, lies 108 meV per atom below the crystal."]}, "run_times": {"this_property": ["HSE06 single point with band energies (23 atoms, 3×3×3 k-mesh, bands at 5 k-points): 22 s on 16 vCPUs (AMD EPYC).", "r²SCAN+SOC single point with band energies (23 atoms, 3×3×3 k-mesh, with a search for the band edges over many further k-points): 40 s on 16 vCPUs (AMD EPYC).", "Together these used 17 vCPU-minutes.", "Of these, the runs added for a study of the band edges with spin–orbit coupling (methods run: r²SCAN+SOC) used 11 vCPU-minutes.", "A calculation may also rest on runs that weren't added for it."]}}